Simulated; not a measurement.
{"formula": "(O2)RuF5", "space_group": "Immm", "property": "plasma frequency and Fermi velocity", "method": {"name": "r²SCAN+rVV10", "program": "The DFT code and BoltzTraP2 26.3.1", "known_error": "In our tests on 28 metals, its plasma frequencies missed the measured ones by 13% in the median and were mostly too high, most of all in the magnets Fe and FeSn, at 1.7 and 2.6 times the measured."}, "notes": ["These are the figures of the magnetic order that is given, and can change much with that order.", "The remaining notes are on the crystal's structure and ground state.", "r²SCAN+rVV10 can give a metal moments that are too large, or that the real one lacks, and can choose the wrong order."], "caution": "Some of these results are doubtful; see the notes after them.", "structure": {"cell": {"a": 3.974, "b": 7.338, "c": 8.197}, "sites": [["Ru", "2a", 0, 0, 0], ["O", "4f", 0.3504, 0.5, 0], ["F", "2b", 0, 0.5, 0.5], ["F", "8l", 0, 0.1776, 0.1585]], "relaxed_in": "r²SCAN+rVV10", "starting_structure": "a calculated one from the Alexandria database"}, "values": {"plasma_frequency_eV": null, "rms_fermi_velocity_1e5_m_per_s": null, "resistivity_times_mean_free_path_1e-16_ohm_m2": null}, "ground_state": {"method": "r²SCAN+rVV10", "program": "dft", "energy_above_hull_meV_per_atom": 67, "magnetic_order": "antiferromagnetic"}, "notes_on_the_results": {"notes": ["The sums over the Fermi surface are at 300 K, without spin–orbit coupling. The plasma frequency is Drude's, unscreened. All electrons are taken to have one mean free path λ, which isn't calculated. Correlations that make electrons heavier are left out. The figures below failed a check, so they are only a guide, and aren't given as values.", "The plasma frequency is 2.38 eV along a, 0.08 along b and 0.05 along c, with a root mean square of 1.38. The root-mean-square velocity is 1.56 × 10⁵ m/s. On their own k-mesh, these sums have 0.45 states per eV and atom at the Fermi level.", "The resistivity times λ is 25.8 × 10⁻¹⁶ Ω m² along a, 1700 along b and 9200 along c, with a harmonic mean of 76.0. A product of over 999 isn't given as a value, since it is only rough, and the k-mesh's noise can make it far too low.", "These figures aren't quite converged: between the two densest k-meshes that were used, the lowest, the middle and the highest plasma frequency differ by 0.06, 0.04 and 0.06 eV, and their root mean square by 3%.", "A plasma frequency under 0.2 eV may be mostly the k-mesh's noise.", "These figures fail our check of the slopes at some points, where the interpolated ones are about 8% too shallow.", "The remaining notes are on the crystal's structure and ground state.", "The crystal's O₂ or O₃ groups have unpaired electrons, which r²SCAN+rVV10 spreads into a band. The superoxides of K, Rb and Cs are really insulators (Kováčik et al., 2012, arXiv:1206.1423), and this crystal may well be one too.", "The ground state leaves out spin–orbit coupling, which is strong on Ru, and can change or remove the moments, and with them the order and any gap."]}, "run_times": {"this_property": ["r²SCAN+rVV10 single point with band energies, 42 runs (16 atoms, 540 k-points, spin-polarised): from 31 s (bands at 69 k-points) to 83 s (bands at 782 k-points) on 16 vCPUs (AMD EPYC), summing to 42 min.", "BoltzTraP2, band interpolation and Boltzmann transport, 5 runs (16 atoms, 6 bands): from 3 s (69 irreducible k-points) to 38 s (2,601 irreducible k-points) on 4 vCPUs (Intel Xeon), summing to 56 s.", "BoltzTraP2, band interpolation and Boltzmann transport, 2 runs (16 atoms, 6 bands): 2.7 min (7,033 irreducible k-points) and 13 min (14,610 irreducible k-points) on 32 vCPUs (Intel Xeon).", "Together these used 19 vCPU-hours."]}}